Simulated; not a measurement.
{"formula": "CoSb2F8", "space_group": "C2/m", "property": "infrared spectrum", "method": {"name": "r²SCAN+U+rVV10 (U = 2.3 eV on Co), from the harmonic vibrations at Γ and the Born charges, with those charges from Berry phases, and with the electronic permittivity in HSE06", "program": "dft", "known_error": "In our tests of r²SCAN on 200 measured infrared and Raman lines of 41 crystals, half of the frequencies were within 1.6% and nine in ten within 7%, soft ones worst, but no intensity was compared with a measurement; none of those tests was on a magnet."}, "notes": ["By symmetry, the optical modes are 9Ag + 6Bg, seen in Raman spectra alone; and 6Au + 9Bu, seen in infrared spectra alone.", "Only a few kinds of bond are examined in naming a mode's motion, so it may also stretch others.", "The lines are at their harmonic, transverse frequencies, and a negative one is imaginary. Stability away from Γ wasn't calculated. Intensities are areas, averaged over directions and for a mole of the formula as it's written. A relative one has the largest as 100, and is null where symmetry forbids the line. Brackets give the direction of the field that is absorbed. Only the main shares of the kinetic energy are given.", "The values leave out spin–orbit coupling.", "The remaining notes are on the crystal's structure and ground state.", "In our tests on five chlorides and bromides, the gap in r²SCAN with a U was up to 1.5 eV too narrow. We have tested no fluoride, whose gap may be several eV too narrow.", "r²SCAN+U+rVV10 can choose the wrong magnetic order, or give one to a crystal that really has none."], "caution": "Some of these results are doubtful; see the notes after them.", "values": {"infrared_active_lines": 15, "strongest_line_cm-1": null, "as_calculated_for_the_unstable_structure": {"strongest_line_cm-1": 332, "its_intensity_km_per_mol": 669, "total_intensity_km_per_mol": 3208, "highest_polar_longitudinal_frequency_cm-1": 606, "lines": [{"frequency_cm-1": -65, "symmetry": "Bg", "relative_intensity": null, "raman_active": true, "kinetic_energy": "F 69%, Sb 31%"}, {"frequency_cm-1": -17, "symmetry": "Au (∥ b)", "relative_intensity": 12, "raman_active": false, "kinetic_energy": "F 99%"}, {"frequency_cm-1": 82, "symmetry": "Au (∥ b)", "relative_intensity": 7, "raman_active": false, "kinetic_energy": "Co 48%, Sb 33%, F 19%"}, {"frequency_cm-1": 87, "symmetry": "Bg", "relative_intensity": null, "raman_active": true, "kinetic_energy": "F 76%, Sb 24%"}, {"frequency_cm-1": 108, "symmetry": "Ag", "relative_intensity": null, "raman_active": true, "kinetic_energy": "F 50%, Sb 50%"}, {"frequency_cm-1": 113, "symmetry": "Bg", "relative_intensity": null, "raman_active": true, "kinetic_energy": "F 67%, Sb 33%"}, {"frequency_cm-1": 130, "symmetry": "Ag", "relative_intensity": null, "raman_active": true, "kinetic_energy": "Sb 71%, F 29%"}, {"frequency_cm-1": 132, "symmetry": "Bu (⊥ b)", "relative_intensity": 6, "raman_active": false, "kinetic_energy": "F 84%"}, {"frequency_cm-1": 142, "symmetry": "Au (∥ b)", "relative_intensity": 24, "raman_active": false, "kinetic_energy": "F 83%"}, {"frequency_cm-1": 154, "symmetry": "Ag", "relative_intensity": null, "raman_active": true, "kinetic_energy": "F 76%, Sb 24%"}, {"frequency_cm-1": 183, "symmetry": "Bu (⊥ b)", "relative_intensity": 31, "raman_active": false, "kinetic_energy": "F 76%, Co 17%"}, {"frequency_cm-1": 206, "symmetry": "Ag", "relative_intensity": null, "raman_active": true, "kinetic_energy": "F 91%"}, {"frequency_cm-1": 210, "symmetry": "Bg", "relative_intensity": null, "raman_active": true, "kinetic_energy": "F 100%"}, {"frequency_cm-1": 212, "symmetry": "Au (∥ b)", "relative_intensity": 1, "raman_active": false, "kinetic_energy": "F 99%"}, {"frequency_cm-1": 240, "symmetry": "Bg", "relative_intensity": null, "raman_active": true, "kinetic_energy": "F 98%", "motion": "stretches Co–F"}, {"frequency_cm-1": 251, "symmetry": "Bu (⊥ b)", "relative_intensity": 4, "raman_active": false, "kinetic_energy": "Co 68%, F 18%"}, {"frequency_cm-1": 257, "symmetry": "Bu (⊥ b)", "relative_intensity": 46, "raman_active": false, "kinetic_energy": "F 52%, Co 24%, Sb 24%"}, {"frequency_cm-1": 285, "symmetry": "Au (∥ b)", "relative_intensity": 7, "raman_active": false, "kinetic_energy": "F 77%, Co 23%", "motion": "stretches Co–F"}, {"frequency_cm-1": 287, "symmetry": "Bu (⊥ b)", "relative_intensity": 20, "raman_active": false, "kinetic_energy": "F 50%, Co 36%"}, {"frequency_cm-1": 299, "symmetry": "Ag", "relative_intensity": null, "raman_active": true, "kinetic_energy": "F 80%, Sb 20%"}, {"frequency_cm-1": 313, "symmetry": "Ag", "relative_intensity": null, "raman_active": true, "kinetic_energy": "F 92%", "motion": "stretches Sb–F"}, {"frequency_cm-1": 332, "symmetry": "Bu (⊥ b)", "relative_intensity": 100, "raman_active": false, "kinetic_energy": "F 91%", "motion": "stretches Sb–F"}, {"frequency_cm-1": 373, "symmetry": "Ag", "relative_intensity": null, "raman_active": true, "kinetic_energy": "F 95%", "motion": "stretches Sb–F and Co–F"}, {"frequency_cm-1": 392, "symmetry": "Bu (⊥ b)", "relative_intensity": 88, "raman_active": false, "kinetic_energy": "F 85%", "motion": "stretches Co–F"}, {"frequency_cm-1": 463, "symmetry": "Bg", "relative_intensity": null, "raman_active": true, "kinetic_energy": "F 89%", "motion": "stretches Sb–F"}, {"frequency_cm-1": 476, "symmetry": "Au (∥ b)", "relative_intensity": 36, "raman_active": false, "kinetic_energy": "F 89%", "motion": "stretches Sb–F"}, {"frequency_cm-1": 481, "symmetry": "Ag", "relative_intensity": null, "raman_active": true, "kinetic_energy": "F 99%", "motion": "stretches Sb–F and Co–F"}, {"frequency_cm-1": 484, "symmetry": "Bu (⊥ b)", "relative_intensity": 51, "raman_active": false, "kinetic_energy": "F 89%", "motion": "stretches Co–F and Sb–F"}, {"frequency_cm-1": 555, "symmetry": "Bu (⊥ b)", "relative_intensity": 48, "raman_active": false, "kinetic_energy": "F 88%", "motion": "stretches Sb–F"}, {"frequency_cm-1": 587, "symmetry": "Ag", "relative_intensity": null, "raman_active": true, "kinetic_energy": "F 87%", "motion": "stretches Sb–F"}]}}, "structure": {"cell": {"a": 14.966, "b": 5.107, "c": 4.907, "beta": 102.97}, "sites": [["Co", "2a", 0, 0, 0], ["Sb", "4i", 0.1806, 0, 0.7456], ["F", "4i", 0.0762, 0, 0.3829], ["F", "4i", 0.2449, 0, 0.169], ["F", "8j", 0.0957, 0.242, 0.8735]], "relaxed_in": "r²SCAN+U+rVV10 (U = 2.3 eV on Co)", "starting_structure": "a calculated one from the Alexandria database"}, "ground_state": {"method": "r²SCAN+U+rVV10", "program": "dft", "energy_above_hull_meV_per_atom": 108, "magnetic_order": "ferromagnetic", "kind_of_order_is_decided_in_this_method": false}, "notes_on_the_results": {"notes": ["Those differ slightly, which adds to the error of any difference between the runs, and can by itself fail a check.", "The field's k-mesh was a little too coarse. So HSE06's response is corrected by half of the change that PBEsol+U shows from that mesh to a converged one, since HSE06's electronic permittivity changed by about that share in our tests. Uncorrected, the mean electronic permittivity is 2.40. In our tests HSE06's electronic permittivity was 5% below the measured one in MnO, and 7 to 25% below PBEsol+U's in four oxides.", "The second strongest line, at 392 cm⁻¹, is 88% as strong as the strongest, so a small error could make them change places. No line or strength counts as a value, since the structure is unstable.", "The Born charges, as means over directions and each element's atoms, are 2.30 for Co, 3.48 for Sb and −1.16 for F. A line's dipole needn't follow from the mean Born charges, since their principal values run from 1.23 to 2.94 for Co, from 2.90 to 4.52 for Sb and from −2.75 to −0.32 for F.", "An imaginary frequency means that in r²SCAN+U+rVV10 the crystal would distort along that vibration. Moving the atoms along the vibration at 65i cm⁻¹ would lower the space group to P-1.", "The remaining notes are on the crystal's structure and ground state.", "The magnetic order is undecided, since the lowest states are too close to rank with confidence.", "The gap depends on the order: in r²SCAN+U+rVV10 and on the same k-points, another state, with opposed spins and no net moment, has a gap that is 0.15 eV wider."]}, "run_times": {"this_property": ["r²SCAN+U+rVV10 finite-difference Γ-point phonons with their ground state (11 atoms, 60 k-points, spin-polarised): 3.2 min on 16 vCPUs (Intel Xeon).", "r²SCAN+U+rVV10 single point with Berry-phase polarisation, 21 runs (11 atoms, 5×5×5 k-mesh, spin-polarised): 4 to 51 s each on 16 vCPUs, summing to 7.7 min.", "HSE06 single point (11 atoms, 15 k-points, spin-polarised): 41 s on 16 vCPUs (Intel Xeon).", "HSE06 DFPT permittivity and Born charges with their ground state (11 atoms, 15 k-points, spin-polarised): 7.0 min on 16 vCPUs (Intel Xeon).", "PBEsol+U single point, 5 runs (11 atoms, spin-polarised): from 9 s (36 k-points, light settings) to 32 s (224 k-points) on 4 vCPUs (Intel Xeon), summing to 77 s.", "PBEsol+U search for the lowest filling of the orbitals, 2 runs (11 atoms, 15 k-points, spin-polarised, light settings): 7 to 55 s each on 4 vCPUs (Intel Xeon).", "PBEsol+U single point with band energies, 4 runs (11 atoms, 224 k-points, spin-polarised): from 8 s (bands at 51 k-points) to 42 s (bands at 17 k-points) on 16 vCPUs, summing to 76 s.", "PBEsol+U DFPT permittivity and Born charges with their ground state (11 atoms, 15 k-points, spin-polarised): 91 s on 4 vCPUs (Intel Xeon).", "PBEsol+U DFPT permittivity and Born charges with their ground state (11 atoms, 60 k-points, further k-points of its own for the field's response, spin-polarised): 2.9 min on 16 vCPUs (Intel Xeon).", "Together these used 6.3 vCPU-hours."]}}